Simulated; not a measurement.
{"formula": "HgZnTe2", "space_group": "I-42d", "property": "vacancy", "of": {"defect": "Zn vacancy", "charge": 0}, "method": {"name": "r²SCAN+rVV10 supercell, relaxed in a fixed cell", "program": "dft", "known_error": "In 25 pure metals the vacancy's energy was 0.3 eV from the measured one on average and up to 1.1 eV off, and five vacancies other than O's in compounds with a gap were 0.2 to 1.1 eV too low; no alloy or metallic compound was checked, and of magnetic compounds only two oxides, whose O vacancies were 0.3 and 0.9 eV too high."}, "notes": ["It is in a supercell of 64 atoms that repeats every 12.6 Å.", "In the compound the chemical potential of Zn is at most its element's, and wherever it is lower, the vacancy costs less by as much.", "This functional tends to spread holes that may really be localised, with a distortion and a deep level, and no starting structure was made to localise a single one.", "Only the neutral defect was calculated, though in a crystal with a gap a charged one may cost less.", "The values leave out spin–orbit coupling.", "The remaining notes are on the crystal's structure and ground state.", "The ground state's two gaps alone don't show whether spin–orbit coupling has inverted the bands.", "Without spin–orbit coupling, a narrow gap in r²SCAN+rVV10 of a compound of Sb, Te, Hg or Tl can be too wide as well as too narrow.", "With spin–orbit coupling a gap in r²SCAN+rVV10 is usually too narrow, unless the bands are inverted, so it needn't be nearer the real one than the gap without."], "caution": "Some of these results are doubtful; see the notes after them.", "structure": {"cell": {"a": 6.312, "c": 12.513}, "sites": [["Hg", "4a", 0, 0, 0], ["Zn", "4b", 0, 0, 0.5], ["Te", "8d", 0.2757, 0.25, 0.125]], "relaxed_in": "r²SCAN+rVV10", "starting_structure": "a calculated one from the Open Quantum Materials Database"}, "values": {"formation_energy_with_its_atom_put_in_its_element_eV": 1.95, "the_same_with_no_atom_moved_eV": 2.45, "element_as": "hcp Zn (space group P6_3/mmc)", "change_of_net_moment_muB": 0.0}, "ground_state": {"method": "r²SCAN+rVV10", "program": "dft", "energy_above_hull_meV_per_atom": 3, "magnetic_order": "none"}, "notes_on_the_results": {"notes": ["Relaxing moves the nearest atoms: 4 Te by 0.22 Å inwards.", "The crystal's gap in r²SCAN+rVV10 is 0.59 eV, and the vacancy leaves 2.0 holes in the valence band or near it. Electrons or holes crowd the band of so small a cell, and an estimate of that, 0.23 eV, has been taken off the energy. Even so, the vacancy's energy can lie 0.5 eV from a lone one's.", "A learned potential (PET-OMat) gave DFT its first guess, and found no other low minimum by pushing the atoms around this vacancy. Two further starting structures for DFT had a new bond between two of the vacancy's anions. Those gave no clearly lower form. Also relaxed: the same site from a starting structure with bonded anions, 0.36 eV higher (its largest move is Te's 0.70 Å and its shortest new contact is Te–Te at 2.83 Å); the same site from a starting structure with bonded anions, 0.57 eV higher (its largest move is Te's 0.91 Å and its shortest new contact is Te–Te at 2.84 Å). A hybrid might put the form with bonded anions lowest, since a functional without exact exchange favours holes that are spread out. HSE with 34.5% exact exchange and spin–orbit coupling puts the Te–Te pair of CdTe's Cd vacancy 0.52 eV under the tetrahedral form (Kavanagh et al., arXiv:2103.00984)."]}, "run_times": {"this_property": ["The learned potential PET-OMat, relaxations of a supercell with a vacancy (63 atoms, 1 defect position): 51 s on 16 vCPUs (AMD EPYC).", "r²SCAN+rVV10 relaxation in a fixed cell, 4 runs (9 k-points): from 42 s (63 atoms, 4 steps) to 2.0 min (63 atoms, 6 steps) on 16 vCPUs (AMD EPYC), summing to 5.2 min.", "r²SCAN+rVV10 single point, 8 runs (63 atoms): from 27 s (9 k-points) to 2.2 min (9 k-points, spin-polarised) on 16 vCPUs (AMD EPYC), summing to 9.5 min.", "r²SCAN+rVV10 single point (8 atoms, 72 k-points): 8 s on 4 vCPUs (AMD EPYC).", "Together these used 4.2 vCPU-hours.", "Its runs, timed or not, include those on the perfect crystal, but not any shared ones behind its element's energy."]}}